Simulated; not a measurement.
{"formula": "Sc2ZnC", "space_group": "P6_3/mmc", "property": "electric field gradients and quadrupole couplings", "method": {"name": "r²SCAN", "program": "dft", "known_error": "In our tests on 74 crystals, none a known magnet or with a U, 83 quadrupole couplings lay typically 10% from the measured ones, but small ones can be far off, and in four salts with nearly degenerate d orbitals Fe's Mössbauer splittings were mostly 1.6 to 3 times too large."}, "notes": ["The gradients are for atoms at rest. Vzz is the tensor's principal value of largest size. A coupling is the size of eQVzz/h, for the isotope's tabulated quadrupole moment Q (Stone, IAEA, INDC(NDS)-0833, 2021).", "The gradients are those of the magnetic state, whose order, uneven filling of the orbitals or slight distortion can give a site a gradient or an asymmetry that the structure's symmetry forbids. Where it makes a site's atoms differ, the largest is given. An NQR line leaves out the hyperfine field of that order, which would split it.", "The remaining notes are on the crystal's structure and ground state.", "r²SCAN can give a metal moments that are too large, or that the real one lacks, and can choose the wrong order."], "caution": "Some of these results are doubtful; see the notes after them.", "values": {"sites": {"Sc": {"Vzz_1e21_V_per_m2": 1.48, "asymmetry": 0.0, "Vzz_axis": "along c", "isotope": "45Sc", "quadrupole_coupling_size_MHz": 7.89, "highest_NQR_line_MHz": 1.69}, "Zn": {"Vzz_1e21_V_per_m2": -3.5, "asymmetry": 0.0, "isotope": "67Zn", "quadrupole_coupling_size_MHz": 10.3, "highest_NQR_line_MHz": 3.1}, "C": {"Vzz_1e21_V_per_m2": 0.64, "asymmetry": 0.0}}}, "structure": {"cell": {"a": 3.343, "c": 14.048}, "sites": [["Sc", "4f", "1/3", "2/3", 0.587], ["Zn", "2c", "1/3", "2/3", 0.25], ["C", "2a", 0, 0, 0]], "relaxed_in": "r²SCAN", "starting_structure": "a calculated one from the Open Quantum Materials Database"}, "ground_state": {"method": "r²SCAN", "program": "dft", "energy_above_hull_meV_per_atom": 139, "magnetic_order": "antiferromagnetic"}, "notes_on_the_results": {"notes": ["At Zn and C, a coarser mesh of k-points may change the gradient by up to a quarter, or by 0.04 × 10²¹ V/m² where it is small."]}, "run_times": {"this_property": ["r²SCAN single point with electric field gradients, 2 runs (8 atoms, spin-polarised): 35 s (1,805 k-points) and 93 s (3,456 k-points) on 16 vCPUs (Intel Xeon)."]}}